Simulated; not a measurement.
{"formula": "BaNi2Rh", "space_group": "R3m", "property": "magnetocrystalline anisotropy and orbital moments", "method": {"name": "r²SCAN with spin–orbit coupling, in the projected form, by second variation, summed by tetrahedra", "program": "dft", "known_error": "On 20 ferromagnetic metals in our tests, given their measured structures and orders, it had the measured easy direction for 16 and the anisotropy constant within a factor of two for 10, but another order can reverse its sign. r²SCAN has no unique form for spins that can tilt. On 60 random magnets with small cells, in the DFT code but with smearing, older PAW data and coarser k-meshes, the spin–orbit part in its multicollinear form, which we trust less, differed from the projected form's by a median of 21%, and had the other sign for 6. In the projected form, second variation came within 10% of self-consistent runs for 56 of the 58 of those that had both."}, "notes": ["The anisotropy is for 0 K, and includes the dipolar energy. We haven't tested the orbital moments against measurements."], "caution": "The crystal's structure or ground state is in some doubt; see the notes after the results.", "values": {"anisotropy_constant_MJ_per_m3": -0.83, "anisotropy_energy_meV_per_magnetic_atom": -0.15, "easy_plane_at_right_angles_to": "c", "direction_is_clear_of_the_k_point_error": true, "orbital_moments_μB": {"spins along c": {"Ni1": 0.038, "Ni2": 0.042, "Rh": 0.026}, "spins along a": {"Ni1": 0.054, "Ni2": 0.056, "Rh": 0.057}}}, "structure": {"cell": {"a": 4.215, "c": 16.351}, "sites": [["Ba", "3a", 0, 0, 0], ["Ni", "3a", 0, 0, 0.1787], ["Ni", "3a", 0, 0, 0.5008], ["Rh", "3a", 0, 0, 0.8192]], "relaxed_in": "r²SCAN", "starting_structure": "a calculated one from the Alexandria database"}, "ground_state": {"method": "r²SCAN", "program": "dft", "energy_above_hull_meV_per_atom": 58, "magnetic_order": "antiferromagnetic", "kind_of_order_is_decided_in_this_method": false}, "notes_on_the_results": {"notes": ["In the calculated order, spins are parallel out to 4.89 Å, and opposed in all of the Ni2–Rh pairs at 5.21 Å and in all of the Ni1–Ni2 pairs at 5.27 Å. An element's sites are numbered as they come in the structure. The real crystal's pattern can be another.", "Spin–orbit coupling is added to the collinear state by second variation. In r²SCAN the spin moments within atomic spheres are Ni1 ±0.60, Ni2 ±0.66, Rh ±0.54 μB. The magnetic atoms are taken to be those of Ni1, Ni2 and Rh.", "The spins lie in the plane at right angles to c. Along c they cost 0.145 meV per magnetic atom more, so K = −0.83 MJ/m³, to within about 0.06 from the k-points and how they are summed.", "In meV per magnetic atom, the energy along a less that along c is made of −0.116 from spin–orbit coupling in second variation with smearing, −0.020 from removing the smearing and −0.009 from the dipolar fields between the atoms (without a sample's shape). Half the change in each element's spin–orbit energy is Ba −0.009, Ni −0.183, Rh +0.084. That splits what two elements cause together equally between them, and would add up to the first part if second order were exact.", "Orbital moments are means over a site's atoms, projected on orthogonalised (Löwdin) atomic orbitals, in second variation, and positive where parallel to the atom's spin.", "The dipolar part is summed over the spin density of the run without spin–orbit coupling. It leaves out each atom's field on itself, taking an atom to be all the points that lie nearest to it.", "In its projected form, r²SCAN sees the spin density only along the direction that is being tested, so a tilt of the spins away from that direction has no exchange field.", "The finest k-mesh has 3,136 points. The directions' energies are summed on it by tetrahedra, which have no smearing but converge more slowly with the k-mesh. The density, the spin and orbital moments and the elements' shares have a Gaussian smearing of 0.1 eV. The PAW data and the cutoff, of 528 eV, are the defaults of the DFT code.", "The remaining notes are on the crystal's structure and ground state.", "Another structure of this formula, one from Alexandria in space group R-3m, lies 12 meV per atom below the crystal.", "The magnetic order is undecided, since the lowest states are too close to rank with confidence. DFT often gives a metal weak moments that the real one lacks, so this one's may not be real."]}, "run_times": {"this_property": ["r²SCAN single point (8 atoms, 392 k-points, spin-polarised): 36 s on 4 vCPUs (Intel Xeon).", "NumPy and SciPy, dipolar sum over the spin density: 4 s on 4 vCPUs (Intel Xeon).", "r²SCAN single point with force-theorem magnetic anisotropy, continued from the converged state, 2 runs (8 atoms, 392 k-points, spin-polarised): 1.9 min and 7.3 min (3,136-point k-mesh for the non-self-consistent bands) on 4 vCPUs (Intel Xeon).", "Together these used 39 vCPU-minutes."]}}